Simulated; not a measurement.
{"formula": "C18H12Cl2N2O", "space_group": "P-1", "property": "band gap", "method": {"name": "HSE06, without phonons or spin–orbit coupling, but for the values that name the coupling", "program": "dft", "known_error": ""}, "notes": ["Coordinates of k are in the reciprocal axes of the conventional cell."], "structure": {"cell": {"a": 9.419, "b": 9.33, "c": 9.449, "alpha": 89.45, "beta": 117.24, "gamma": 90.62}, "sites": [["C", "2i", 0.0349, 0.1982, 0.1761], ["C", "2i", 0.0456, 0.7879, 0.542], ["C", "2i", 0.0844, 0.1582, 0.0649], ["C", "2i", 0.0911, 0.2542, 0.4535], ["C", "2i", 0.1435, 0.2045, 0.3381], ["C", "2i", 0.1417, 0.9068, 0.6322], ["C", "2i", 0.2052, 0.492, 0.988], ["C", "2i", 0.2089, 0.5542, 0.1222], ["C", "2i", 0.2442, 0.1255, 0.1163], ["C", "2i", 0.2744, 0.4933, 0.7647], ["C", "2i", 0.3026, 0.1666, 0.3867], ["C", "2i", 0.2998, 0.4457, 0.5489], ["C", "2i", 0.2888, 0.5534, 0.9124], ["C", "2i", 0.2988, 0.6785, 0.1826], ["C", "2i", 0.3542, 0.1276, 0.2768], ["C", "2i", 0.3564, 0.5352, 0.6765], ["C", "2i", 0.3824, 0.6755, 0.9788], ["C", "2i", 0.3888, 0.738, 0.1142], ["H", "2i", 0.0011, 0.1552, 0.9393], ["H", "2i", 0.0881, 0.7713, 0.8633], ["H", "2i", 0.0808, 0.7338, 0.4625], ["H", "2i", 0.0909, 0.9734, 0.6936], ["H", "2i", 0.1346, 0.3962, 0.9385], ["H", "2i", 0.1402, 0.5084, 0.1776], ["H", "2i", 0.3259, 0.4388, 0.4496], ["H", "2i", 0.3865, 0.1662, 0.5121], ["H", "2i", 0.444, 0.6194, 0.7024], ["H", "2i", 0.4779, 0.0995, 0.3148], ["H", "2i", 0.4494, 0.7246, 0.9234], ["H", "2i", 0.461, 0.8332, 0.1644], ["O", "2i", 0.2721, 0.939, 0.6404], ["N", "2i", 0.1727, 0.3861, 0.6939], ["N", "2i", 0.1897, 0.3561, 0.5626], ["Cl", "2i", 0.3066, 0.0835, 0.9756], ["Cl", "2i", 0.2947, 0.7626, 0.344]], "relaxed_in": "r²SCAN+rVV10", "starting_structure": "a measured one from the Crystallography Open Database"}, "values": {"band_gap_eV": 3.09, "gap_type": "indirect", "valence_top_at": "zone-boundary point k = (0.5, 0, −0.5)", "conduction_bottom_at": "zone-boundary point k = (0, 0.5, 0)", "least_direct_gap_eV": 3.15, "least_direct_gap_at": "zone-boundary point k = (−0.5, 0.5, 0.5)", "band_gap_with_spin_orbit_eV": 3.09}, "ground_state": {"method": "r²SCAN+rVV10", "program": "dft", "energy_above_hull_meV_per_atom": 331, "band_gap_eV": 2.42, "magnetic_order": "none"}, "notes_on_the_results": {"notes": ["Spin–orbit coupling doesn't change the gap in r²SCAN on this structure, and so is taken not to change HSE06's.", "The remaining notes are on the crystal's structure and ground state.", "Its volume ends 8% smaller than in the measured structure from which it began. The calculation leaves out thermal and zero-point expansion."]}, "run_times": {"this_property": ["HSE06 single point with band energies (70 atoms, 12 k-points, bands at 6 k-points): 57 s on 32 vCPUs (Intel Xeon).", "r²SCAN single point, 2 runs (70 atoms): 18 s (3×3×3 k-mesh) and 40 s (4×4×4 k-mesh) on 16 vCPUs (Intel Xeon).", "r²SCAN single point with band energies, 2 runs (70 atoms, 3×3×3 k-mesh): 23 s (bands at 66 k-points) and 61 s (bands at 94 k-points) on 16 vCPUs.", "r²SCAN+SOC single point with band energies (70 atoms, 3×3×3 k-mesh, with a search for the band edges over many further k-points): 43 s on 16 vCPUs (Intel Xeon).", "Together these used 80 vCPU-minutes.", "Of these, the runs added for a study of the band edges with spin–orbit coupling (methods run: r²SCAN, r²SCAN+SOC) used 49 vCPU-minutes.", "A calculation may also rest on runs that weren't added for it."]}}